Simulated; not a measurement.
{"material": "amorphous Zn₆₂In₂₄Ga₁₄ oxide", "nominal_atomic_percent": {"Ga": 6.39, "In": 10.96, "O": 54.34, "Zn": 28.31}, "how_its_cells_were_made": "The learned potential PET-MAD-S 1.6 cooled 6 melts of about 102 atoms (starting temperature 2700 to 3800 K) at 59 to 83 K/ps, with its pressure corrected to DFT's, to 45% of their starting temperature, and then to 300 K in a few ps. VASP, in r²SCAN+rVV10 without spin, then relaxed each glass's atoms and volume at 0 K. Springs kept the hot anions from pairing. So fast a quench leaves more disorder than a real glass has, and the composition may really crystallise or unmix.", "cell": "Number 6 of 6. One cell's values scatter about the glass's.", "atoms_in_the_cell": {"Ga": 6, "In": 12, "O": 56, "Zn": 29}, "structure": {"method": "A learned potential's quench, last relaxed in r²SCAN+rVV10 by our DFT code.", "cubic_cell_side_angstrom": 10.902, "positions_angstrom": {"Ga": [[4.85, 8.89, 10.53], [0.61, 10.26, 2.63], [1.24, 7.86, 8.56], [10.77, 10.41, 10.0], [4.13, 8.05, 7.51], [9.41, 7.16, 0.88]], "In": [[5.76, 7.68, 4.76], [6.61, 4.21, 1.53], [3.57, 6.04, 10.46], [6.76, 6.54, 9.6], [6.2, 10.86, 5.28], [2.07, 2.89, 9.39], [2.7, 5.88, 5.85], [5.6, 3.87, 4.93], [3.29, 0.35, 4.16], [10.52, 3.5, 6.57], [2.92, 2.38, 6.27], [5.26, 0.56, 8.35]], "O": [[3.85, 4.19, 5.95], [8.56, 8.5, 1.93], [9.22, 5.04, 7.18], [2.77, 2.27, 0.55], [8.84, 6.33, 10.16], [6.83, 5.78, 4.93], [0.21, 6.88, 1.56], [8.98, 0.21, 9.79], [4.46, 0.12, 2.3], [8.52, 3.2, 0.22], [10.25, 2.1, 5.02], [4.96, 4.3, 2.98], [7.97, 5.93, 1.79], [10.61, 7.1, 7.93], [5.2, 7.43, 2.77], [1.15, 9.69, 8.82], [6.95, 10.83, 7.23], [0.19, 4.23, 2.5], [7.14, 3.02, 5.97], [7.45, 0.86, 3.9], [7.57, 7.61, 7.81], [9.75, 6.75, 4.34], [3.36, 1.49, 8.23], [1.84, 0.48, 5.86], [3.55, 8.24, 0.77], [9.3, 2.45, 8.02], [7.74, 0.31, 1.28], [2.44, 6.54, 3.9], [3.5, 4.38, 9.23], [0.32, 4.19, 10.07], [4.71, 1.51, 5.32], [2.81, 5.11, 1.3], [5.61, 5.32, 0.01], [9.72, 10.17, 6.85], [2.18, 9.71, 3.27], [8.06, 3.66, 3.14], [10.16, 10.06, 3.85], [4.69, 7.51, 9.23], [7.44, 8.91, 4.94], [0.72, 5.09, 5.52], [4.71, 9.57, 4.59], [9.84, 8.73, 10.43], [6.57, 4.93, 8.27], [5.0, 10.67, 10.28], [2.51, 2.35, 3.7], [6.37, 2.2, 9.11], [0.55, 1.34, 9.95], [2.38, 7.48, 7.22], [4.73, 6.86, 6.29], [0.86, 10.05, 0.79], [1.39, 3.11, 7.45], [5.8, 2.33, 1.05], [4.12, 9.84, 7.55], [10.86, 1.18, 2.33], [6.62, 8.35, 10.87], [1.68, 6.94, 10.08]], "Zn": [[8.35, 2.43, 4.64], [1.19, 1.3, 0.88], [5.29, 3.81, 9.35], [7.37, 1.64, 10.75], [9.91, 2.57, 9.89], [7.55, 3.27, 7.84], [3.83, 6.0, 2.73], [3.96, 9.05, 2.58], [1.53, 8.19, 0.68], [8.11, 9.15, 6.74], [0.91, 5.14, 0.78], [8.98, 0.35, 2.73], [9.02, 8.48, 3.85], [10.3, 6.43, 6.15], [10.81, 0.15, 5.56], [3.32, 3.35, 2.19], [9.15, 7.95, 8.86], [2.34, 10.7, 7.67], [4.27, 1.08, 0.58], [8.14, 9.7, 0.17], [10.11, 5.36, 8.99], [8.77, 0.6, 7.89], [9.48, 3.64, 1.76], [0.63, 2.65, 3.6], [8.35, 5.54, 3.72], [6.81, 7.54, 1.78], [6.22, 0.9, 2.38], [7.4, 5.85, 6.77], [0.6, 5.98, 3.51]]}}, "density": {"method": "The volume that VASP's r²SCAN+rVV10 gave after the learned potential's quench.", "known_error": "It was 4% from the measured density (root mean square) in 45 oxide glasses and dense films.", "g_per_cm3": 5.88}, "thermal_conductivity": {"method": "Calculated by the harmonic theory of Allen and Feldman, in r²SCAN+rVV10 without spin, by our plane-wave PAW DFT code. That relaxed the cell's atoms again at its volume, to 0.003 eV/Å, and found its force constants by perturbation theory, at 500 eV and Γ. They were interpolated to 4×4×4 wavevectors, with the long-ranged forces of the Born charges. A mode's diffusivity sums its couplings to the others by the heat flux, and we gave that sum's delta function a Gaussian's standard deviation of 0.93 meV, which is four spacings of the lower half of the modes. The modes have Bose–Einstein statistics, and the structure is frozen at every temperature. Anharmonicity, the long free paths of sound waves, any electrons' heat and a film's interfaces are left out.", "known_error": "It usually reads low, and it failed its check on films. For about 55 bulk oxide glasses at room temperature, it gave a median 0.8 of the measured value, and 0.65 to 1.1 for eight in ten. About a quarter of those were measured as diffusivities, which we multiplied by our own heat capacities. For 19 oxide and nitride films the median was 0.8 too, but that range was 0.5 to 1.6, and it predicted the changes between one laboratory's films no better than assuming none. In–Zn and In–Ga–Zn oxides read 0.45 to 0.75, and no oxide of Hf or Zr could be checked. Other temperatures are nearly unchecked, and the cold values can be much lower still, as Si₃N₄'s was at 100 K.", "at_300_k_w_per_m_k": 0.786, "along_x_y_and_z_at_300_k_w_per_m_k": [0.826, 0.75, 0.783], "by_temperature_w_per_m_k": {"100 K": 0.476, "150 K": 0.605, "200 K": 0.69, "250 K": 0.747, "300 K": 0.786, "400 K": 0.833, "500 K": 0.858, "600 K": 0.872}}, "dielectric_response": {"method": "Perturbation theory in r²SCAN+rVV10 by our DFT code, on a shifted 2×2×2 mesh, with the ions' part from the harmonic modes at Γ. One soft mode can dominate that part in a cell.", "known_error": "These weren't themselves checked against measurements. In 356 oxide cells both constants were a median 2% above those of a method in VASP, whose static constant erred by about 25% against measured oxides. That one was 1.6 to 1.8 times too high for five of nine films with much La or Zr, and only 0.4 to 0.6 of the four highest measured constants, those of Nb₂O₅, SrTa₂O₆, LaLuO₃ and a bismuth borate.", "electronic_dielectric_constant": 4.23, "static_dielectric_constant": 12.7, "mean_born_charges_e": {"Ga": 2.88, "In": 3.19, "O": -2.07, "Zn": 2.09}}, "run_times": ["r²SCAN+rVV10 relaxation, perturbation theory with a field and Allen–Feldman sums in our DFT code (103 atoms): 586 s on 16 vCPUs (AMD EPYC)."]}